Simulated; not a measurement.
{"formula": "SrCa2BiN", "space_group": "P4/mmm", "property": "point defect", "of": {"defect": "La on Sr's site"}, "method": {"name": "r²SCAN+rVV10 supercell at one k-point, searched from several starting structures in PBEsol, corrected for its size, and set against HSE06's band edges", "program": "VASP 6.6.1, with our DFT code for the band edges and the permittivity, and pydefect 0.10.1 for the correction"}, "notes": ["Charges from +1 to −1 were calculated, in a supercell of 50 atoms whose images lie 11.1 Å apart. There, at one mean-value k-point, away from Γ, VASP relaxed seven defect structures with PBEsol, and then, with r²SCAN+rVV10, the best at each charge that the defect held. A relaxation stops, often at its first step in the second functional, once it is predicted to gain under 4 meV more in the first or 8 meV in the second, and that gain is counted. One that runs out of steps may have up to 50 meV left. The size correction (after Kumagai and Oba) uses a static permittivity of 24 to 31 by axis, from our DFT code's perturbation theory with r²SCAN. That functional gives this crystal a direct gap of only 0.51 eV, so the permittivity is a rough one, from a coarse k-mesh that avoids the points of high symmetry.", "Only the nearest neighbours are listed, so longer bonds may be left out.", "The remaining notes are on the crystal's structure and ground state.", "The ground state's two gaps alone don't show whether spin–orbit coupling has inverted the bands.", "Without spin–orbit coupling, the gap in r²SCAN+rVV10 of a compound of Pb, Bi or Po can be far wider than the real one, as it is in PbTe and Bi₂Te₃.", "With spin–orbit coupling a gap in r²SCAN+rVV10 is usually too narrow, unless the bands are inverted, so it needn't be nearer the real one than the gap without."], "caution": "Some of these results are doubtful; see the notes after them.", "values": {"host_band_gap_eV": 0.83, "stable_charges": [1, 0], "transition_levels": [{"charges": "+1/0", "above_valence_band_eV": 0.82, "below_conduction_band_eV": 0.01, "kind": "shallow donor"}], "formation_energy_with_fermi_level_at_valence_band_top_eV": {"+1": -0.79, "0": 0.04}, "formation_energy_with_fermi_level_in_mid_gap_eV": -0.38, "growth_for_these_energies": {"favours_the_defect": "most", "chemical_potentials_from_elements_at_0_K_eV": {"La": -0.56, "Sr": 0.0}, "in_equilibrium_with": ["the phases into which the crystal would decompose, in its place", "elemental Sr", "solid Sr₃BiN from the Materials Project", "solid Sr₅Bi₃ from the Materials Project", "solid LaN from our own calculations"]}}, "structure": {"cell": {"a": 4.905, "c": 5.155}, "sites": [["Sr", "1a", 0, 0, 0], ["Ca", "2e", 0, 0.5, 0.5], ["Bi", "1c", 0.5, 0.5, 0], ["N", "1b", 0, 0, 0.5]], "relaxed_in": "r²SCAN+rVV10", "starting_structure": "a calculated one from the Alexandria database"}, "ground_state": {"method": "r²SCAN+rVV10", "program": "our DFT code", "energy_above_hull_meV_per_atom": 20, "magnetic_order": "none"}, "notes_on_the_results": {"notes": ["Aligned by the mean electrostatic potential, HSE06's valence-band top lies 0.32 eV below r²SCAN+rVV10's, and its conduction-band bottom 0.06 eV above r²SCAN+rVV10's, whose gap is 0.45 eV with the supercell's settings. These values leave out spin–orbit coupling, which narrows the ground state's gap by 0.30 eV. Unless it is said below, a deep level stays put while those edges move, so its depth changes by that edge's shift.", "The level (+1/0) is shallow: no deeper state of its electron was found by a search that began in PBEsol, and a hydrogen-like model with a calculated band mass of 0.23 free-electron masses binds it by under 0.01 eV.", "At a charge of +1, it has 2 N at 2.41 Å and 4 Bi at 3.45 Å, where Sr had 2 N at 2.58 Å and 4 Bi at 3.47 Å.", "These energies put the crystal 20 meV per atom above its competing phases of other formulas, which is within the functional's error, so it is taken as level with them, which narrows the chemical potentials' range or fixes them.", "Where La has a partly filled d or f shell, its levels are less sure, since r²SCAN misplaces such a shell. At a charge of −1 the extra electrons spread widely from each of the search's usual starting structures that settled in PBEsol, whose conduction band lies too low. So two distorted starting structures were relaxed again at a k-point where that band lies 0.52 eV higher. None gave a settled structure with those electrons localised in the gap. A DX centre isn't ruled out.", "N₂ is taken as no richer than at 1000 K and 1 bar, and all else is at 0 K. With the Fermi level less than 0.79 eV above the valence-band top its energy is below zero, so it would form until it had pushed the Fermi level back."], "on_the_method": {"known_error": "Twenty donors' levels were 0.15 eV from measured ones on average, but the seven deeper than 0.1 eV were 0.4 off and the worst 1.4; formation energies were 0.5 eV off for Schottky and Frenkel pairs, nearly all in halides, and a like calculation of neutral oxygen vacancies was 0.8 eV off."}}, "run_times": {"this_property": ["Our DFT code, r²SCAN single point, 2 runs (5 atoms): 6 s (5×5×5 k-mesh) and 8 s (320 k-points) on 4 vCPUs (AMD EPYC).", "Our DFT code, r²SCAN single point with band energies, 2 runs (5 atoms, 192 k-points): 6 s (bands at 3 k-points) and 10 s (bands at 113 k-points) on 4 vCPUs (AMD EPYC).", "Our DFT code, HSE06 single point (5 atoms, 128 k-points): 16 s on 16 vCPUs (Intel Xeon).", "Our DFT code, r²SCAN single point with band energies (5 atoms, 216 k-points, bands at 4 k-points): 5 s on 4 vCPUs (Intel Xeon).", "Our DFT code, r²SCAN DFPT permittivity and Born charges with their ground state (5 atoms, 5×5×5 k-mesh): 3.0 min on 4 vCPUs (Intel Xeon).", "Our DFT code, r²SCAN DFPT Γ-point phonons with their ground state (5 atoms, 5×5×5 k-mesh): 9.0 min on 4 vCPUs (Intel Xeon).", "pydefect, finite-size charge corrections, 6 runs: 2 to 3 s each on 4 vCPUs (AMD EPYC), summing to 14 s.", "Its runs, timed or not, include those on the perfect crystal, and any on an element, but not those behind its hull of competing phases."]}}